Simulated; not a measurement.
{"formula": "Y3ScO", "space_group": "Pm-3m", "property": "a calculation that gave no result", "of": {"calculation": "a core-hole calculation", "settings": {"element": "Y", "functional": "hse06"}}, "method": {"name": "a core-hole calculation in HSE06, for the crystal as relaxed in r²SCAN", "program": "dft"}, "notes": ["The remaining notes are on the crystal's structure and ground state.", "r²SCAN can give a metal moments that are too large, or that the real one lacks, and can choose the wrong order."], "caution": "The crystal's structure or ground state is in some doubt; see the notes after the results.", "structure": {"cell": {"a": 4.896}, "sites": [["Y", "3c", 0, 0.5, 0.5], ["Sc", "1a", 0, 0, 0], ["O", "1b", 0.5, 0.5, 0.5]], "relaxed_in": "r²SCAN", "starting_structure": "a calculated one from the Alexandria database"}, "ground_state": {"method": "r²SCAN", "program": "dft", "energy_above_hull_meV_per_atom": 97, "magnetic_order": "antiferromagnetic"}, "notes_on_the_results": {"notes": ["The DFT code gave no binding energy, since with the hole the supercell's moments or occupations changed by more than it allows for a hole.", "The remaining notes are on the crystal's structure and ground state.", "In its magnetic order, a distortion strains the crystal by up to 1.4%, which is averaged out in the structure that is given."]}, "run_times": {"this_calculation": ["HSE06 single point (10 atoms, 128 k-points, spin-polarised): 84 s on 16 vCPUs (AMD EPYC).", "HSE06 ΔSCF core-level binding energy from a ground state and a core-hole run, with its final state rejected (40 atoms, 32 k-points, spin-polarised): 4.1 h on 32 vCPUs (Intel Xeon).", "Together these used 132 vCPU-hours."]}}